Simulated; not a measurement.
{"formula": "Ca2RhGa", "space_group": "R3m", "property": "optical response and colour of a metal", "method": {"name": "r²SCAN+rVV10", "program": "dft", "known_error": "In our tests on 21 metals, its reflectance near 633 nm missed the measured one by 4 percentage points in the median, but by 19 to 28 in copper, TiN and AuAl₂, and in an earlier test by 38 in VN."}, "notes": ["The spectrum is that of independent particles, without local fields or spin–orbit coupling. The free electrons' damping isn't calculated, but taken as 0.1 eV. The transitions between bands are smeared by 0.1 eV, and their lifetimes, which would smooth peaks and dips, are left out.", "A reflectance is a flat surface's at normal incidence, and the colour is that of its mirror reflection in daylight. They and ε are means over polarisations. The film is free-standing and has that mean ε, and the sunlight is AM1.5G. The sphere is far smaller than the wavelength, and a value for a range is a mean over photon energy. The dip is the lowest clear local minimum from 390 to 750 nm, and its place is only rough.", "Local fields would change ε most for light polarised perpendicular to its layers.", "The lowest plasmon is taken as the first energy at which ε₁ rises through zero with an ε₂ under 2, or under 5 if that zero is sharp. The strongest peak of energy loss can lie far higher."], "values": {"unscreened_plasma_energy_of_free_electrons_eV": 4.43, "least_unscreened_plasma_energy_over_polarisations_eV": 4.05, "polarisation_of_plasmon_and_onset": "across c", "lowest_plasmon_eV": 7.8, "interband_onset_eV": null, "reflectance_percent": {"450 nm": 55, "550 nm": 47, "633 nm": 51, "650 nm": 49}, "permittivity_at_633_nm": {"ε1": -5.3, "ε2": 9.1}, "dip_in_reflectance": {"wavelength_nm": 540, "reflectance_percent": 47}, "interband_ε2": {"0.5 eV": 83, "0.75 eV": 20, "1 eV": 8.1, "1.25 eV": 8.8, "1.5 eV": 12, "2 eV": 8.4, "3 eV": 5.1, "5 eV": 2.7}, "plasmonic_quality_−ε1/ε2_at_633_nm": 0.58, "colour_CIELAB": {"L*": 76, "a*": 5, "b*": -4, "C*": 7}, "sunlight_absorbed_by_an_opaque_piece_percent": 37, "daylight_through_a_10_nm_film_percent": 44, "width_of_hyperbolic_range_eV": 0.0, "absorption_of_a_small_sphere_in_water_um2_per_um3": {"400 to 700 nm": 30, "700 to 1350 nm": 12}, "mean_interband_ε2_from_800_to_2500_nm": 19}, "structure": {"cell": {"a": 4.215, "c": 21.9}, "sites": [["Ca", "3a", 0, 0, 0], ["Ca", "3a", 0, 0, 0.1751], ["Rh", "3a", 0, 0, 0.4204], ["Ga", "3a", 0, 0, 0.7544]], "relaxed_in": "r²SCAN+rVV10", "starting_structure": "a calculated one from the Alexandria database"}, "ground_state": {"method": "r²SCAN+rVV10", "program": "dft", "energy_above_hull_meV_per_atom": 62, "magnetic_order": "none"}, "notes_on_the_results": {"notes": ["The free electrons' plasma energy is 4.43 eV (4.6 across c and 4.1 along c). The plasmon is given for light polarised across c, where the crystal conducts best. With the transitions between bands, the lowest plasmon lies at 7.80 eV, where that polarisation's ε₁ rises through zero and ε₂, with the free electrons' part, is 1.5. By axis, the lowest plasmons are: 7.80 eV across c and 1.79 eV along c.", "Up to 8 eV, the mean ε₂ of the transitions between bands has local peaks of 13 at 1.5 eV and 3.2 at 5.5 eV. For light polarised across c, the ε₂ of the transitions between bands is already over 1 at 0.3 eV, the lowest energy that is looked at, so no onset is given. A clear window, in which it stays under 1 just above the plasmon, is looked for only where the plasmon lies under 5 eV.", "At 633 nm, by axis, ε is −9.2 + 11i across c and 2.5 + 4.6i along c. Depending on the polarisation, it reflects 65% across c and 23% along c, a contrast of 43 points by the unrounded values.", "Between 0.5 and 5 eV, a small sphere of it in water absorbs with its most prominent peak at 4.24 eV, where its cross-section for each volume is 102 μm² per μm³ and ε is −1.7 + 2.8i for the polarisation that absorbs most. The sphere's plasmon needs ε₁ near −3.5 and a small ε₂.", "From 5.73 eV to 7.49 eV, ε₁ is negative for one polarisation and positive for another, and that is the widest of several such stretches. But to count as hyperbolic it has to be larger in size than ε₂ in both, and no such range is 0.05 eV wide. Within that stretch it comes nearest at 6.81 eV, where ε is −0.75 + 2.2i across c and 1.0 + 2.9i along c."]}, "run_times": {"this_property": ["r²SCAN+rVV10 single point with independent-particle optics (4 atoms, 500 k-points, 73 bands, k·p interpolation between the k-points): 58 s on 4 vCPUs (Intel Xeon)."]}}